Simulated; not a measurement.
{"formula": "Sr2PtRhO6", "space_group": "C2/m", "property": "altermagnetism and spin splitting", "method": {"name": "r²SCAN", "program": "dft", "known_error": "Its classing of a given order agreed with a second analysis for all 137 antiferromagnets in our tests, so it is as sure as the calculated order and structure."}, "notes": ["These values belong to the calculated collinear order, which may well not be the real one, and another order would have others.", "The values leave out spin–orbit coupling.", "The remaining notes are on the crystal's structure and ground state.", "The magnetic orders were compared without spin–orbit coupling, which is strong on Rh, and can change which is lowest.", "r²SCAN can choose the wrong magnetic order, or give one to a crystal that really has none."], "caution": "The crystal's structure or ground state is in some doubt; see the notes after the results.", "structure": {"cell": {"a": 9.729, "b": 5.459, "c": 5.666, "beta": 124.87}, "sites": [["Sr", "4i", 0.2501, 0, 0.745], ["Pt", "2a", 0, 0, 0], ["Rh", "2d", 0, 0.5, 0.5], ["O", "4i", 0.2494, 0, 0.1657], ["O", "8j", 0.0504, 0.2482, 0.3058]], "relaxed_in": "r²SCAN", "starting_structure": "a calculated one from the Alexandria database"}, "values": {"is_altermagnet": false, "largest_spin_moment_within_a_sphere_μB": 0.49}, "ground_state": {"method": "r²SCAN", "program": "dft", "energy_above_hull_meV_per_atom": 51, "magnetic_order": "antiferromagnetic"}, "notes_on_the_results": {"notes": ["In the calculated order, spins are parallel out to 5.46 Å, and opposed in all of the Rh–Rh pairs at 5.58 Å and in none at 5.63 Å. The real crystal's pattern can be another.", "It isn't an altermagnet, since a translation takes one spin's atoms to the other's, which makes the two spins' bands the same at every k-point. None of the orders that were searched is one.", "The remaining notes are on the crystal's structure and ground state.", "Without a U, the gap in r²SCAN of a compound with moments on an open d shell can be several times too narrow."]}}